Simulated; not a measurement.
{"formula": "TeO2", "space_group": "P4_12_12", "property": "the band gap in the modified Becke–Johnson potential, a semilocal stand-in for a hybrid", "method": {"name": "the mBJ potential, starting from the crystal as relaxed in r²SCAN", "program": "VASP 6.6.1", "run_in": "mBJ", "in_general": "Tran and Blaha's potential (2009) is made for gaps. It is self-consistent on the ground state's structure and magnetic order, without spin–orbit coupling. In our tests against measured gaps, it erred by 0.2 eV without bias for 29 common s–p semiconductors, where r²SCAN was 0.55 too low. mBJ averaged 0.7 too low for wide-gap insulators, 0.4 for empty d shells and 1.3 for copper(I). Open d shells can be far off. VASP gives the potential and its levels, and our own scripts find the band edges.", "caveats": ["The authors of mBJ fitted its two parameters to the measured band gaps of 23 solids, and this crystal may have been among them."]}, "structure": {"cell": {"a": 4.845, "c": 7.7}, "sites": [["Te", "4a", 0.0299, 0.0299, 0], ["O", "8b", 0.1392, 0.2618, 0.1841]], "relaxed_in": "r²SCAN", "starting_structure": "a measured one from the Crystallography Open Database"}, "values": {"band_gap_in_mBJ_in_eV": 3.86, "excess_of_the_least_direct_gap_over_the_band_gap_in_mBJ_in_eV": 0.05}, "notes_on_the_results": {"notes": ["Band gap in mBJ, by VASP, on the structure that r²SCAN gave: 3.86 eV, indirect, from a point near k = (0.29, 0, 0) to a point near k = (0.25, 0.25, 0). The least direct gap is 3.91 eV, at a point near k = (0.24, 0.24, 0). Here k is in the reciprocal axes of the conventional cell.", "The potential's strength c, which follows from the cell's mean of |∇ρ|/ρ, is 1.39. Becke and Johnson's own potential has c = 1.", "Band gap in r²SCAN itself, by our DFT code in the ground state: 3.43 eV, indirect, from a point near k = (0.33, 0, 0) to a point near k = (0.24, 0.24, 0)."]}, "run_times": {"this_calculation": ["VASP, mBJ ground state and band-edge search (12 atoms, 75 k-points): 57 s on 16 vCPUs (AMD EPYC)."]}}